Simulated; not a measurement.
{"series": "Rh(chd)* + O* → Rh* + cyclo[CH(O)CHCH2CH2CHCH]* (chd is 1,3-cyclohexadiene, C6H8), on the clean faces of conductors", "what_changes": "the face", "about": "These values are gathered from the members' own records, and the series may have further members that aren't given here. A pair of members is compared in the methods that have both. The methods disagree on it if two put it in opposite orders, each by more than any stated margin, and it's otherwise too close to tell if one is within that margin. Signs are counted likewise. A percentage is null where the mean size is within the margin. Agreement between methods doesn't show that they're right.", "quantities": [{"quantity": "the reaction's energy, in eV", "methods_and_checks": ["Plane-wave PAW DFT. rev-vdW-DF2 made the structures and vibrations, from starts that learned potentials proposed, and r²SCAN+rVV10, optB88-vdW and RPBE are single points on those structures. optB88-vdW is close kin to rev-vdW-DF2, so their agreement shows little, and RPBE has no dispersion, so it binds large fragments too weakly. A star marks what is adsorbed. Each fragment is alone in its cell on a clean face, where a film that grows is crowded and rough. Energies are electronic, with no zero-point energy unless they say so. Against 9 binding energies of H, O and small molecules on Ru, Rh and Ir, derived from measurements, the mean absolute error was 0.33 eV (29% of the mean size) in rev-vdW-DF2, 0.49 (43%) in r²SCAN+rVV10, 0.33 (29%) in optB88-vdW and 0.29 (25%) in RPBE. In rev-vdW-DF2, all of them were too strong. RPBE's error is mostly that of NH₃ and two alkanes, which it binds too weakly or not at all. In rev-vdW-DF2, 7 differences between them of over 0.2 eV (0.61 on average) were 25% off, and 100% had the right sign. So rev-vdW-DF2 missed our pass mark (0.2 eV and 25%, with differences under 50% off and 85% right in sign). Trends between faces are barely tested. No measured case had a halogen, a precursor or a large ligand, or was on Mo or a compound. In all 26 whole reactions that were checked against tabulated enthalpies (of metal halides, carbonyls and RuO₄), all four methods put the way from the gaseous precursor to the film too far uphill, by a mean 1.6 to 1.9 eV a molecule (47% to 57% of the mean size). Their spread doesn't show this error, and how it's shared among the steps is unknown."], "members": [{"member": "Rh(100)", "rev-vdW-DF2": 0.53, "r²SCAN+rVV10": 0.59, "optB88-vdW": 0.49, "RPBE": 0.6}, {"member": "Rh(211)", "rev-vdW-DF2": 1.35, "r²SCAN+rVV10": 1.36, "optB88-vdW": 1.35, "RPBE": 1.47}], "agreement": {"margin": 0.05, "all methods but RPBE": {"on_each_member's_sign": {"agree": 2, "disagree": 0}, "on_each_pair's_order": {"agree": 1, "disagree": 0}}, "all methods": {"on_each_member's_sign": {"agree": 2, "disagree": 0}, "on_each_pair's_order": {"agree": 1, "disagree": 0}}, "r²SCAN+rVV10 against rev-vdW-DF2": {"on_each_member's_sign": {"agree": 2, "disagree": 0}, "on_each_pair's_order": {"agree": 1, "disagree": 0}, "mean_difference": 0.035, "mean_absolute_difference_as_percent_of_the_mean_size": 3.7, "mean_absolute_difference_in_changes_between_members_as_percent_of_their_mean_size": 6.1}, "optB88-vdW against rev-vdW-DF2": {"on_each_member's_sign": {"agree": 2, "disagree": 0}, "on_each_pair's_order": {"agree": 1, "disagree": 0}, "mean_difference": -0.02, "mean_absolute_difference_as_percent_of_the_mean_size": 2.1, "mean_absolute_difference_in_changes_between_members_as_percent_of_their_mean_size": 4.9}, "RPBE against rev-vdW-DF2": {"on_each_member's_sign": {"agree": 2, "disagree": 0}, "on_each_pair's_order": {"agree": 1, "disagree": 0}, "mean_difference": 0.095, "mean_absolute_difference_as_percent_of_the_mean_size": 10.1, "mean_absolute_difference_in_changes_between_members_as_percent_of_their_mean_size": 6.1}}}, {"quantity": "the barrier, as the rise from the reactants to the highest of them, the top and the products, in eV", "methods_and_checks": ["Plane-wave PAW DFT. rev-vdW-DF2 made the structures and vibrations, from starts that learned potentials proposed, and r²SCAN+rVV10, optB88-vdW and RPBE are single points on those structures. optB88-vdW is close kin to rev-vdW-DF2, so their agreement shows little, and RPBE has no dispersion, so it binds large fragments too weakly. A star marks what is adsorbed. Each fragment is alone in its cell on a clean face, where a film that grows is crowded and rough. Energies are electronic, with no zero-point energy unless they say so. Against 15 barriers of small molecules on Ru, Rh, Ir and NiAl, derived from measurements (three are those of functionals that match molecular beams, one of them RPBE), the mean absolute error was 0.41 eV (46% of the mean size) in rev-vdW-DF2, 0.50 (55%) in r²SCAN+rVV10, 0.35 (39%) in optB88-vdW and 0.16 (18%) in RPBE. On average rev-vdW-DF2 put the 7 from the gas 0.56 eV (77%) too low, the 5 splittings on the surface 0.29 eV (31%) too low and the 3 recombinations 0.28 eV (22%) too high. In rev-vdW-DF2, 29 differences between them of over 0.2 eV (0.87 on average) were 58% off, and 86% had the right sign. So rev-vdW-DF2 missed our pass mark (0.2 eV and 25%, with differences under 50% off and 85% right in sign). RPBE met it. Trends between faces are barely tested. No measured case had a halogen, a precursor or a large ligand, or was on Mo or a silicide. In all 26 whole reactions that were checked against tabulated enthalpies (of metal halides, carbonyls and RuO₄), all four methods put the way from the gaseous precursor to the film too far uphill, by a mean 1.6 to 1.9 eV a molecule (47% to 57% of the mean size). Their spread doesn't show this error, and how it's shared among the steps is unknown."], "members": [{"member": "Rh(100)", "rev-vdW-DF2": 1.66, "r²SCAN+rVV10": 1.8, "optB88-vdW": 1.53, "RPBE": 1.37}, {"member": "Rh(211)", "rev-vdW-DF2": 2.63, "r²SCAN+rVV10": 2.74, "optB88-vdW": 2.55, "RPBE": 2.89}], "agreement": {"margin": 0.05, "all methods but RPBE": {"on_each_member's_sign": {"agree": 2, "disagree": 0}, "on_each_pair's_order": {"agree": 1, "disagree": 0}}, "all methods": {"on_each_member's_sign": {"agree": 2, "disagree": 0}, "on_each_pair's_order": {"agree": 1, "disagree": 0}}, "r²SCAN+rVV10 against rev-vdW-DF2": {"on_each_member's_sign": {"agree": 2, "disagree": 0}, "on_each_pair's_order": {"agree": 1, "disagree": 0}, "mean_difference": 0.125, "mean_absolute_difference_as_percent_of_the_mean_size": 5.8, "mean_absolute_difference_in_changes_between_members_as_percent_of_their_mean_size": 3.1}, "optB88-vdW against rev-vdW-DF2": {"on_each_member's_sign": {"agree": 2, "disagree": 0}, "on_each_pair's_order": {"agree": 1, "disagree": 0}, "mean_difference": -0.105, "mean_absolute_difference_as_percent_of_the_mean_size": 4.9, "mean_absolute_difference_in_changes_between_members_as_percent_of_their_mean_size": 5.2}, "RPBE against rev-vdW-DF2": {"on_each_member's_sign": {"agree": 2, "disagree": 0}, "on_each_pair's_order": {"agree": 1, "disagree": 0}, "mean_difference": -0.015, "mean_absolute_difference_as_percent_of_the_mean_size": 12.8, "mean_absolute_difference_in_changes_between_members_as_percent_of_their_mean_size": 56.7}}}]}